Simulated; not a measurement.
{"formula": "Y3Pt3Al8", "space_group": "C2/m", "property": "electric field gradients and quadrupole couplings", "method": {"name": "r²SCAN", "program": "dft", "known_error": "These runs use's own PAW data, which differ from the ground state's."}, "notes": ["The gradients are for atoms at rest. Vzz is the tensor's principal value of largest size. A coupling is the size of eQVzz/h, for the isotope's tabulated quadrupole moment Q (Stone, IAEA, INDC(NDS)-0833, 2021). A site's number counts its element's sites in the structure's order.", "Spin–orbit coupling is left out, which can move the gradients at and beside Pt. In our tests it moved some heavy elements' by next to nothing, and Bi's in Bi₂Se₃ by over half."], "caution": "Some of these results are doubtful; see the notes after them.", "structure": {"cell": {"a": 15.657, "b": 4.358, "c": 9.227, "beta": 125.8}, "sites": [["Y", "2a", 0, 0, 0], ["Y", "4i", 0.2866, 0, 0.293], ["Pt", "2c", 0, 0, 0.5], ["Pt", "4i", 0.353, 0, 0.9954], ["Al", "4i", 0.1348, 0, 0.4258], ["Al", "4i", 0.1524, 0, 0.8691], ["Al", "4i", 0.3479, 0, 0.7165], ["Al", "4i", 0.4948, 0, 0.3268]], "relaxed_in": "r²SCAN", "starting_structure": "a calculated one from the Alexandria database"}, "values": {"sites": {"Y1": {"Vzz_1e21_V_per_m2": 6.48, "asymmetry": 1.0}, "Y2": {"Vzz_1e21_V_per_m2": 3.3, "asymmetry": 0.06}, "Pt1": {"Vzz_1e21_V_per_m2": 2.62, "asymmetry": 0.03, "Vzz_axis": "at 19° to its shortest bond (to Al)"}, "Pt2": {"Vzz_1e21_V_per_m2": 15.1, "asymmetry": 0.26, "Vzz_axis": "towards a neighbouring Al"}, "Al1": {"Vzz_1e21_V_per_m2": -2.0, "asymmetry": 0.16, "isotope": "27Al", "quadrupole_coupling_size_MHz": 7.11, "highest_NQR_line_MHz": 2.12}, "Al2": {"Vzz_1e21_V_per_m2": 2.09, "asymmetry": 0.19, "isotope": "27Al", "quadrupole_coupling_size_MHz": 7.41, "highest_NQR_line_MHz": 2.21}, "Al3": {"Vzz_1e21_V_per_m2": 1.53, "asymmetry": 0.91, "isotope": "27Al", "quadrupole_coupling_size_MHz": 5.42, "highest_NQR_line_MHz": 1.45}, "Al4": {"Vzz_1e21_V_per_m2": -1.61, "asymmetry": 0.3, "isotope": "27Al", "quadrupole_coupling_size_MHz": 5.72, "highest_NQR_line_MHz": 1.69}}}, "ground_state": {"method": "r²SCAN", "program": "dft", "energy_above_hull_meV_per_atom": 64, "magnetic_order": "none"}, "notes_on_the_results": {"notes": ["At Pt1, a coarser mesh of k-points changes the gradient by 8%.", "By Löwdin's projections in the DFT code, Pt1's d orbitals hold 9.00 electrons, and dxy + dx²−y² − (dxz + dyz)/2 − dz² is +0.03, with z along the axis of Vzz; Pt2's d orbitals hold 9.02 electrons, and dxy + dx²−y² − (dxz + dyz)/2 − dz² is −0.04, with z along the axis of Vzz. These counts move charge from anions to cations, so they compare only between sites with like neighbours, and to about 0.03 electron. A positive imbalance makes Vzz more positive, but uneven p orbitals, which aren't counted, often outweigh it.", "The gradient at Pt1 and Pt2 is what is left of large parts that cancel.", "At Y1, Y2, Al1, Al2, Al3 and Al4, a coarser mesh of k-points may change the gradient by up to a quarter, or by 0.04 × 10²¹ V/m² where it is small.", "We haven't compared a gradient at Pt1 and Pt2 with measurement, so the known error doesn't cover it.", "Where the asymmetry is near 1, Vzz's sign and axis say little."]}, "run_times": {"this_property": ["r²SCAN single point with electric field gradients (14 atoms, 768 k-points): 1.9 min on 4 vCPUs (Intel Xeon).", "r²SCAN single point with electric field gradients on a coarser k-mesh as a check (14 atoms, 400 k-points): 69 s on 4 vCPUs (Intel Xeon).", "r²SCAN single point (14 atoms, 400 k-points): 14 s on 16 vCPUs (AMD EPYC).", "Together these used 16 vCPU-minutes."]}}